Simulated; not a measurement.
{"material": "amorphous Hf₇₇Si₂₃ oxynitride with 25% N", "nominal_atomic_percent": {"Hf": 27.72, "N": 16.0, "O": 48.0, "Si": 8.28}, "how_its_cells_were_made": "The learned potential PET-MAD-S 1.6 cooled 6 melts of about 100 atoms (starting temperature 4300 to 4500 K) at 96 to 98 K/ps, with its pressure corrected to DFT's, to 45% of their starting temperature, and then to 300 K in a few ps. VASP, in r²SCAN+rVV10 without spin, then relaxed each glass's atoms and volume at 0 K. Springs kept the hot anions from pairing. So fast a quench leaves more disorder than a real glass has, and the composition may really crystallise or unmix.", "cell": "Number 3 of 6. One cell's values scatter about the glass's.", "atoms_in_the_cell": {"Hf": 27, "N": 16, "O": 48, "Si": 9}, "structure": {"method": "A learned potential's quench, last relaxed in r²SCAN+rVV10 by our DFT code.", "cubic_cell_side_angstrom": 10.645, "positions_angstrom": {"Hf": [[7.55, 7.09, 8.13], [9.44, 5.46, 10.28], [5.56, 5.22, 10.16], [0.34, 4.36, 6.11], [8.53, 1.74, 0.88], [4.17, 4.78, 7.21], [4.73, 10.37, 7.0], [0.9, 2.6, 0.19], [10.17, 4.23, 2.81], [0.72, 0.33, 2.2], [5.39, 2.31, 4.36], [0.64, 8.73, 4.68], [6.55, 10.08, 2.61], [4.12, 2.2, 1.51], [2.48, 5.4, 0.34], [4.56, 7.66, 1.8], [9.34, 9.37, 10.34], [0.97, 0.1, 7.86], [6.25, 10.2, 9.97], [6.05, 7.62, 5.04], [6.98, 5.04, 2.42], [0.55, 7.56, 7.95], [3.08, 4.81, 4.06], [2.49, 1.34, 5.1], [3.06, 0.01, 10.18], [3.66, 7.68, 8.91], [7.43, 4.19, 5.86]], "N": [[2.44, 0.91, 1.3], [4.66, 9.45, 8.89], [4.38, 6.07, 5.35], [0.01, 2.33, 2.0], [9.14, 4.8, 4.67], [3.49, 2.84, 3.67], [9.4, 3.26, 10.09], [5.68, 1.24, 2.59], [4.65, 1.35, 10.24], [1.59, 6.97, 9.76], [9.48, 6.73, 8.67], [9.01, 3.18, 6.9], [9.33, 8.1, 5.41], [5.24, 8.49, 3.43], [1.49, 10.61, 4.09], [7.49, 6.19, 6.23]], "O": [[0.76, 1.66, 6.3], [5.63, 3.9, 1.09], [8.49, 0.61, 2.84], [7.45, 5.66, 9.71], [1.68, 1.27, 9.37], [1.12, 4.46, 4.06], [2.55, 4.12, 6.15], [5.71, 3.64, 8.82], [9.43, 7.58, 0.78], [7.35, 2.03, 4.96], [2.13, 9.27, 8.85], [2.72, 6.94, 7.24], [1.04, 9.13, 6.53], [5.95, 1.04, 7.94], [5.41, 3.53, 6.28], [0.54, 4.76, 0.78], [2.21, 7.48, 4.59], [5.54, 9.29, 0.94], [0.47, 3.86, 8.21], [8.22, 3.08, 2.63], [8.78, 5.2, 1.58], [10.31, 9.13, 2.78], [7.6, 8.85, 9.32], [0.38, 6.19, 6.45], [1.22, 7.28, 1.69], [6.22, 4.24, 4.05], [3.47, 4.87, 9.18], [10.02, 0.68, 0.19], [2.89, 0.49, 7.02], [6.11, 6.44, 1.34], [4.16, 6.66, 10.59], [4.5, 0.76, 5.22], [2.7, 3.45, 0.62], [3.09, 8.76, 0.64], [3.37, 5.78, 2.26], [4.33, 8.58, 6.08], [7.81, 10.3, 0.8], [9.88, 1.32, 8.1], [9.09, 0.09, 6.08], [0.69, 9.45, 0.46], [10.21, 9.37, 8.57], [7.01, 8.84, 6.74], [9.81, 2.12, 4.63], [5.36, 6.48, 8.25], [7.16, 1.62, 10.01], [7.47, 6.73, 3.71], [7.27, 9.58, 4.47], [10.12, 6.67, 3.42]], "Si": [[9.75, 2.96, 8.46], [10.31, 7.63, 2.15], [8.44, 1.9, 3.79], [3.31, 7.33, 5.76], [5.79, 2.09, 9.2], [8.79, 6.52, 4.78], [8.26, 9.37, 5.74], [9.69, 1.63, 6.29], [1.6, 8.15, 0.33]]}}, "density": {"method": "The volume that VASP's r²SCAN+rVV10 gave after the learned potential's quench.", "known_error": "It was 4% from the measured density (root mean square) in 45 oxide glasses and dense films.", "g_per_cm3": 8.35}, "thermal_conductivity": {"method": "Calculated by the harmonic theory of Allen and Feldman, in r²SCAN+rVV10 without spin, by our plane-wave PAW DFT code. That relaxed the cell's atoms again at its volume, to 0.003 eV/Å, and found its force constants by perturbation theory, at 500 eV and Γ. They were interpolated to 4×4×4 wavevectors, with the long-ranged forces of the Born charges. A mode's diffusivity sums its couplings to the others by the heat flux, and we gave that sum's delta function a Gaussian's standard deviation of 1.2 meV, which is four spacings of the lower half of the modes. The modes have Bose–Einstein statistics, and the structure is frozen at every temperature. Anharmonicity, the long free paths of sound waves, any electrons' heat and a film's interfaces are left out.", "known_error": "It usually reads low, and it failed its check on films. For about 55 bulk oxide glasses at room temperature, it gave a median 0.8 of the measured value, and 0.65 to 1.1 for eight in ten. About a quarter of those were measured as diffusivities, which we multiplied by our own heat capacities. For 19 oxide and nitride films the median was 0.8 too, but that range was 0.5 to 1.6, and it predicted the changes between one laboratory's films no better than assuming none. In–Zn and In–Ga–Zn oxides read 0.45 to 0.75, and no oxide of Hf or Zr could be checked. Other temperatures are nearly unchecked, and the cold values can be much lower still, as Si₃N₄'s was at 100 K.", "at_300_k_w_per_m_k": 0.766, "along_x_y_and_z_at_300_k_w_per_m_k": [0.772, 0.741, 0.785], "by_temperature_w_per_m_k": {"100 K": 0.367, "150 K": 0.511, "200 K": 0.622, "250 K": 0.705, "300 K": 0.766, "400 K": 0.845, "500 K": 0.891, "600 K": 0.919}}, "dielectric_response": {"method": "Perturbation theory in r²SCAN+rVV10 by our DFT code, on a shifted 2×2×2 mesh, with the ions' part from the harmonic modes at Γ. One soft mode can dominate that part in a cell.", "known_error": "These weren't themselves checked against measurements. In 356 oxide cells both constants were a median 2% above those of a method in VASP, whose static constant erred by about 25% against measured oxides. That one was 1.6 to 1.8 times too high for five of nine films with much La or Zr, and only 0.4 to 0.6 of the four highest measured constants, those of Nb₂O₅, SrTa₂O₆, LaLuO₃ and a bismuth borate.", "electronic_dielectric_constant": 4.72, "static_dielectric_constant": 19.8, "mean_born_charges_e": {"Hf": 4.91, "N": -2.98, "O": -2.41, "Si": 3.41}}, "run_times": ["r²SCAN+rVV10 relaxation, perturbation theory with a field and Allen–Feldman sums in our DFT code (100 atoms): 764 s on 16 vCPUs (AMD EPYC)."]}